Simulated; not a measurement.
{"material": "amorphous SiO₂/largely crystalline HfO₂ with an oxide layer of 75% Li and 25% V", "family": "dipole layers between amorphous silica and largely crystalline hafnia", "design": {"dopant": "V", "codopant": "Li", "share": 75}, "added_cations_1e14_per_cm2": {"Li": 5.44, "V": 1.81}, "method": "Learned potentials made this structure. NEP89 quenched the two films, and PET-MAD relaxed them, and then, with every mass set to 25 u, melted the middle of the stack at 5000 K, held it at 3200 K for 4.5 ps, cooled it to 1400 K in 9 ps and then to 100 K, and relaxed it. r²SCAN at 500 eV (PAW, Γ point, dipole correction) then relaxed it for up to 12 steps, towards 0.12 eV/Å. Atoms tagged 0 stayed where the potentials put them, and those tagged 2 moved as one body. The undoped stacks' and crystalline oxides' values were calculated beforehand in the DFT code, with the same PAW files. A threshold shift is the vacuum step of a blank, which is the same stack with a layer of HfO₂, less this stack's.", "check_against_measurements": "This method missed its check: for six elements, differences between mean shifts were 0.32 V off, where 0.25 was allowed and predicting no change gives 0.44. That supports a large change's direction, and not its size. The other quantities are unchecked. No measured shift was compared for Li. No measured shift was compared for V.", "limits": "There is no silicon channel, gate metal or fixed charge, and the layer was put at the interface by hand. The potentials have no explicit long-range electrostatics. PET-MAD's energies favour large dipoles more than r²SCAN's do, so it probably exaggerates differences between layers. The slab's free faces can set its gap. The melt's height is fixed by an assumed volume for each oxide, which the added thickness mostly repeats.", "note": "This is one small glass. Its step scatters from glass to glass by 0.6 to 1.2 V, depending on the layer, so only the mean of many is a prediction. A state's shares are as the DFT code divides it among the atoms, and another division would give other shares.", "zero_of_the_shifts": "The blank only adds HfO₂ to HfO₂, which should shift nothing, yet its vacuum step lies 0.26 ± 0.05 V from that of the stack with no layer, for an unknown cause. So the zero of these shifts is unsure by about that much, and those from the blank were mostly more negative than the measured ones.", "threshold_shift_of_all_cells_V": {"mean": -0.813, "standard_error": 0.087, "cells": 126, "mean_from_the_stack_with_no_layer": -0.547}, "r2SCAN": {"vacuum_step_hafnia_less_silica_eV": -0.926, "slab_gap_eV": 2.655, "highest_filled_state_shares": {"O": 0.95, "Si": 0.0, "Hf": 0.03, "Li": 0.01, "V": 0.0}, "lowest_empty_state_shares": {"O": 0.26, "Si": 0.0, "Hf": 0.04, "Li": 0.01, "V": 0.69}, "threshold_shift_V": -0.488, "largest_force_left_eV_per_angstrom": 0.115, "dopants": {"Li": {"effective_coordination_number": 3.28, "oxygen_bond_angstrom": 1.964, "share_of_its_oxygens_on_Si": 0.33, "share_of_its_oxygens_on_Hf": 0.89}, "V": {"effective_coordination_number": 4.28, "oxygen_bond_angstrom": 1.757, "share_of_its_oxygens_on_Si": 0.0, "share_of_its_oxygens_on_Hf": 1.0}}, "Si_O_Si_bridges": 41, "oxygens_on_one_Si": 14, "O_O_bonds": 0}, "structure_from_the_learned_potentials": {"cell_angstrom": [10.5, 10.5, 28.0], "elements": "O O O O O Si Si O Si Si Si O Si Si O O O Si O Si Si O O Si Si Si O O O O O Si O O O O O O O O Si O O O Si O O O O O O O O Si O O O Si Si O Si Si Si O Si O Si O O O O O Hf O O O Hf O Hf O O O O O O O Hf O O O Hf Hf O O O O Hf O O O O O O Hf Hf O Hf O Hf O O Hf O O Hf Hf O O Hf O Hf O Hf O Hf O Hf O O Hf O Hf O O Hf O O O O O O O Hf Hf Li Li Li O O Li V O O O O O V Li O Li", "tags": "1010110000001111001011010011000100110011101000010101110010110100101101102112222212121122122122212121111111122221112221122112111222121212212112111111111111111111", "positions_angstrom": [[7.243, 4.162, 12.292], [6.463, 9.793, 5.252], [9.475, 4.058, 13.889], [7.145, 3.904, 5.632], [5.603, 2.404, 14.304], [9.506, 0.791, 9.074], [5.062, 9.721, 6.09], [4.737, 3.018, 6.176], [2.286, 0.317, 6.169], [1.471, 7.931, 7.438], [6.609, 5.971, 8.525], [3.157, 4.156, 7.906], [2.402, 5.265, 11.779], [10.448, 5.151, 14.638], [1.358, 8.196, 9.057], [10.107, 6.674, 14.173], [5.326, 6.929, 8.15], [5.747, 4.28, 6.367], [2.976, 6.752, 12.047], [3.699, 2.698, 7.365], [1.409, 9.521, 10.011], [1.524, 4.791, 14.753], [3.79, 0.089, 5.533], [4.575, 7.486, 14.618], [8.681, 3.822, 6.2], [6.807, 9.943, 8.519], [1.749, 9.03, 11.567], [5.975, 7.728, 13.858], [4.597, 8.189, 5.98], [6.177, 4.528, 7.918], [0.676, 4.201, 8.544], [3.484, 1.398, 9.733], [8.748, 3.639, 7.82], [8.982, 10.395, 5.312], [0.842, 5.128, 12.06], [8.393, 6.506, 12.079], [1.889, 9.407, 6.881], [8.011, 6.479, 7.804], [9.826, 2.23, 9.774], [7.892, 0.594, 9.055], [2.174, 4.041, 9.178], [4.516, 2.015, 8.584], [6.782, 5.814, 10.113], [9.978, 0.842, 7.529], [9.97, 1.032, 5.913], [5.452, 10.163, 7.629], [8.366, 7.775, 5.489], [2.378, 2.59, 9.934], [2.732, 6.909, 7.186], [4.363, 8.977, 11.62], [0.962, 0.732, 5.305], [3.317, 8.337, 13.927], [4.498, 1.014, 10.919], [3.068, 8.314, 12.283], [9.45, 2.54, 5.553], [2.49, 1.681, 7.043], [3.312, 4.22, 12.626], [7.912, 9.303, 5.83], [5.365, 10.19, 11.293], [6.222, 9.583, 10.019], [9.066, 6.73, 6.544], [7.824, 5.256, 11.229], [4.341, 6.862, 6.841], [4.889, 5.607, 5.936], [6.37, 0.98, 14.048], [9.337, 5.275, 5.862], [9.706, 3.711, 9.111], [7.947, 1.52, 14.149], [0.046, 7.358, 6.874], [2.643, 5.174, 10.174], [9.078, 4.578, 10.354], [7.828, 9.237, 7.464], [9.564, 9.397, 21.208], [8.628, 4.571, 18.106], [4.007, 3.945, 16.504], [0.177, 0.647, 20.929], [6.896, 7.647, 22.299], [5.744, 2.397, 22.739], [4.305, 2.395, 21.219], [2.936, 9.389, 22.681], [1.726, 9.372, 18.837], [0.492, 5.898, 22.745], [6.425, 10.427, 15.34], [5.745, 5.9, 22.739], [9.98, 5.09, 16.22], [1.427, 3.699, 18.081], [6.897, 4.148, 22.305], [2.935, 5.892, 22.693], [7.257, 5.564, 14.911], [0.178, 4.145, 20.932], [9.562, 2.397, 21.211], [7.955, 7.368, 13.905], [2.899, 0.646, 20.734], [5.425, 4.145, 20.923], [2.936, 2.388, 22.698], [8.508, 9.202, 13.433], [9.563, 5.897, 21.208], [6.852, 1.708, 18.644], [0.493, 2.394, 22.748], [10.08, 6.309, 19.088], [9.386, 9.681, 19.146], [3.898, 2.334, 19.111], [2.351, 2.03, 14.791], [5.384, 9.624, 17.106], [7.494, 3.669, 14.22], [4.737, 7.972, 16.184], [9.132, 6.58, 17.319], [5.426, 7.643, 20.913], [4.308, 5.893, 21.218], [2.902, 7.633, 20.733], [8.184, 2.401, 22.677], [5.828, 5.451, 16.52], [8.798, 0.546, 17.05], [4.392, 5.852, 14.869], [1.645, 7.642, 22.318], [1.643, 4.142, 22.324], [8.152, 4.147, 20.72], [0.405, 7.717, 17.151], [3.233, 3.941, 14.575], [8.152, 0.651, 20.72], [6.893, 0.648, 22.302], [6.994, 9.575, 18.318], [8.688, 10.146, 15.12], [8.184, 9.398, 22.669], [3.286, 4.169, 18.409], [2.853, 6.116, 18.624], [10.135, 3.325, 17.594], [2.9, 4.135, 20.74], [0.494, 9.395, 22.746], [4.309, 9.394, 21.211], [8.577, 8.222, 15.824], [1.645, 0.643, 22.32], [9.386, 2.228, 19.073], [0.18, 7.648, 20.924], [7.052, 3.646, 18.767], [5.745, 9.397, 22.732], [8.184, 5.901, 22.671], [0.278, 10.29, 15.069], [8.155, 7.645, 20.717], [4.399, 9.519, 18.958], [7.092, 6.688, 17.542], [5.423, 0.647, 20.917], [3.002, 0.449, 18.613], [1.373, 7.414, 18.905], [5.206, 2.3, 16.42], [0.441, 8.103, 15.296], [0.209, 9.785, 17.779], [6.106, 0.186, 12.656], [5.415, 4.833, 18.49], [10.135, 3.78, 12.085], [8.166, 0.36, 18.625], [4.172, 0.616, 16.918], [1.431, 0.973, 17.272], [6.741, 3.651, 16.517], [10.321, 2.386, 15.774], [10.423, 10.212, 9.898], [1.07, 1.264, 15.639], [6.925, 7.789, 19.198], [2.572, 0.05, 9.502], [10.328, 6.654, 12.221]]}, "structure_after_r2SCAN": {"cell_angstrom": [10.5, 10.5, 28.0], "elements": "O O O O O Si Si O Si Si Si O Si Si O O O Si O Si Si O O Si Si Si O O O O O Si O O O O O O O O Si O O O Si O O O O O O O O Si O O O Si Si O Si Si Si O Si O Si O O O O O Hf O O O Hf O Hf O O O O O O O Hf O O O Hf Hf O O O O Hf O O O O O O Hf Hf O Hf O Hf O O Hf O O Hf Hf O O Hf O Hf O Hf O Hf O Hf O O Hf O Hf O O Hf O O O O O O O Hf Hf Li Li Li O O Li V O O O O O V Li O Li", "tags": "1010110000001111001011010011000100110011101000010101110010110100101101102112222212121122122122212121111111122221112221122112111222121212212112111111111111111111", "positions_angstrom": [[7.253, 4.324, 12.265], [6.463, 9.793, 5.252], [9.607, 4.187, 13.705], [7.145, 3.904, 5.632], [5.757, 2.519, 14.15], [9.486, 0.8, 9.067], [5.062, 9.721, 6.09], [4.737, 3.018, 6.176], [2.286, 0.317, 6.169], [1.471, 7.931, 7.438], [6.609, 5.971, 8.525], [3.157, 4.156, 7.906], [2.473, 5.339, 11.648], [10.713, 5.258, 14.318], [1.366, 8.239, 9.055], [10.357, 6.789, 13.873], [5.326, 6.929, 8.15], [5.747, 4.28, 6.367], [2.86, 6.864, 12.0], [3.699, 2.698, 7.365], [1.394, 9.582, 9.991], [1.785, 4.842, 14.449], [3.79, 0.089, 5.533], [4.823, 7.572, 14.324], [8.681, 3.822, 6.2], [6.807, 9.943, 8.519], [1.766, 9.158, 11.551], [6.161, 7.872, 13.487], [4.597, 8.189, 5.98], [6.177, 4.528, 7.918], [0.676, 4.201, 8.544], [3.475, 1.453, 9.746], [8.748, 3.639, 7.82], [8.982, 10.395, 5.312], [0.925, 5.061, 11.939], [8.56, 6.604, 11.868], [1.889, 9.407, 6.881], [8.011, 6.479, 7.804], [9.834, 2.232, 9.766], [7.873, 0.626, 9.026], [2.177, 4.102, 9.166], [4.516, 2.015, 8.584], [6.78, 5.855, 10.101], [9.978, 0.842, 7.529], [9.97, 1.032, 5.913], [5.452, 10.163, 7.629], [8.366, 7.775, 5.489], [2.42, 2.688, 9.978], [2.732, 6.909, 7.186], [4.376, 9.015, 11.506], [0.962, 0.732, 5.305], [3.483, 8.431, 13.832], [4.492, 1.036, 10.907], [3.086, 8.412, 12.217], [9.45, 2.54, 5.553], [2.49, 1.681, 7.043], [3.535, 4.343, 12.342], [7.912, 9.303, 5.83], [5.395, 10.223, 11.239], [6.255, 9.57, 10.001], [9.066, 6.73, 6.544], [7.877, 5.329, 11.169], [4.341, 6.862, 6.841], [4.889, 5.607, 5.936], [6.553, 1.125, 13.856], [9.337, 5.275, 5.862], [9.714, 3.706, 9.094], [8.121, 1.686, 13.883], [0.046, 7.358, 6.874], [2.63, 5.344, 10.03], [9.091, 4.582, 10.312], [7.828, 9.237, 7.464], [9.979, 9.493, 20.825], [8.886, 4.658, 17.754], [4.23, 4.088, 16.212], [0.592, 0.744, 20.546], [7.31, 7.743, 21.916], [6.159, 2.493, 22.355], [4.72, 2.492, 20.836], [3.351, 9.485, 22.298], [2.08, 9.488, 18.479], [0.907, 5.994, 22.361], [6.726, 10.529, 15.093], [6.16, 5.997, 22.355], [10.307, 5.23, 15.924], [1.696, 3.711, 17.786], [7.311, 4.244, 21.921], [3.35, 5.988, 22.309], [7.519, 5.822, 14.782], [0.592, 4.242, 20.549], [9.976, 2.494, 20.828], [8.155, 7.544, 13.64], [3.314, 0.742, 20.35], [5.839, 4.242, 20.54], [3.35, 2.484, 22.314], [8.727, 9.353, 13.084], [9.978, 5.994, 20.824], [7.289, 1.967, 18.351], [0.907, 2.491, 22.365], [10.385, 6.398, 18.712], [9.775, 9.83, 18.749], [4.288, 2.449, 18.71], [2.666, 2.089, 14.378], [5.765, 9.682, 16.816], [7.655, 3.847, 14.161], [5.158, 7.938, 15.911], [9.394, 6.706, 16.975], [5.841, 7.74, 20.53], [4.722, 5.99, 20.835], [3.317, 7.73, 20.35], [8.598, 2.497, 22.293], [6.005, 5.773, 16.293], [9.135, 0.736, 16.668], [4.641, 5.948, 14.53], [2.059, 7.739, 21.935], [2.057, 4.238, 21.941], [8.567, 4.243, 20.336], [0.622, 7.9, 16.798], [3.518, 4.007, 14.284], [8.567, 0.748, 20.336], [7.308, 0.744, 21.919], [7.341, 9.822, 18.035], [8.968, 10.314, 14.748], [8.598, 9.494, 22.286], [3.517, 4.291, 18.092], [3.039, 6.237, 18.127], [10.413, 3.427, 17.237], [3.314, 4.231, 20.357], [0.908, 9.491, 22.362], [4.724, 9.49, 20.827], [8.798, 8.408, 15.49], [2.059, 0.74, 21.937], [9.864, 2.248, 18.712], [0.595, 7.744, 20.541], [7.256, 3.888, 18.459], [6.159, 9.493, 22.349], [8.599, 5.997, 22.288], [0.552, 10.41, 14.634], [8.569, 7.741, 20.334], [4.751, 9.591, 18.616], [7.374, 6.89, 17.343], [5.837, 0.744, 20.534], [3.364, 0.546, 18.238], [1.646, 7.55, 18.507], [5.4, 2.448, 16.231], [0.712, 8.216, 14.932], [0.583, 9.908, 17.379], [6.218, 0.271, 12.52], [5.585, 5.131, 18.237], [10.209, 3.717, 11.964], [8.589, 0.558, 18.278], [4.541, 0.655, 16.574], [1.828, 0.993, 16.833], [6.894, 3.88, 16.258], [10.682, 2.506, 15.421], [10.39, 10.219, 9.89], [1.392, 1.343, 15.24], [7.278, 7.996, 18.914], [2.522, 0.142, 9.476], [10.474, 6.673, 11.935]]}, "run_times": ["melt and quench of 2 cells with the learned potential PET-MAD, 64 runs (160 atoms): 2,052 to 5,844 s each on 4 vCPUs (AMD EPYC, Intel Xeon).", "r²SCAN relaxation, 127 runs (160 atoms): 99 to 671 s each on 16 vCPUs (AMD EPYC, Intel Xeon).", "HSE06 single point, 4 runs (160 atoms): 463 to 882 s each on 16 vCPUs (AMD EPYC, Intel Xeon)."]}